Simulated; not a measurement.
{"formula": "Rh3B2", "space_group": "R-3c", "property": "Bader charges", "method": {"name": "r²SCAN, with Bader's analysis of the density", "program": "our DFT code", "known_error": "In our tests on over 100 crystals, our DFT code's and VASP's mean charges of an element differed by 0.01 e in the median, and by about 0.3 e at most, in perchlorates, where our DFT code's match a calculation with all the electrons."}, "notes": ["A Bader charge is not an oxidation state: in a salt it's usually smaller, and in an alloy it also counts how the atoms share the space.", "Our own script averages the atoms' charges, and gives any maximum of the density on a bond between two like atoms of a non-metal or metalloid to those atoms.", "Electrons between the atoms, as in an electride, count as an atom's unless the density has a maximum there."], "values": {"mean_charges_e": {"Rh": -0.11, "B": 0.16}, "mean_basin_volumes_Å3": {"Rh": 14.8, "B": 6.3}}, "structure": {"cell": {"a": 5.148, "c": 14.912}, "sites": [["Rh", "18e", 0.3216, 0, 0.25], ["B", "12c", 0, 0, 0.1592]], "relaxed_in": "r²SCAN", "starting_structure": "a calculated one from the Alexandria database"}, "ground_state": {"method": "r²SCAN", "program": "our DFT code", "energy_above_hull_meV_per_atom": 42, "magnetic_order": "none"}, "notes_on_the_results": {"notes": ["The remaining notes are on the crystal's structure and ground state.", "The crystal lies 42 meV per atom above another structure of this formula, one from our own calculations in space group P6_3/mmc."]}, "run_times": {"this_property": ["Our DFT code, r²SCAN single point with Bader charges (10 atoms, 800 k-points): 34 s on 4 vCPUs (AMD EPYC)."]}}